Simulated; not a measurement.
{"formula": "ScHf2N2", "space_group": "Immm", "property": "optical response and colour of a metal", "method": {"name": "r²SCAN", "program": "dft", "known_error": "In our tests on 21 metals, its reflectance near 633 nm missed the measured one by 4 percentage points in the median, but by 19 to 28 in copper, TiN and AuAl₂, and in an earlier test by 38 in VN."}, "notes": ["The spectrum is that of independent particles, without local fields or spin–orbit coupling. The free electrons' damping isn't calculated, but taken as 0.1 eV. The transitions between bands are smeared by 0.1 eV, and their lifetimes, which would smooth peaks and dips, are left out.", "A reflectance is a flat surface's at normal incidence, and the colour is that of its mirror reflection in daylight. They and ε are means over polarisations. The film is free-standing and has that mean ε, and the sunlight is AM1.5G. The sphere is far smaller than the wavelength, and a value for a range is a mean over photon energy. The dip is the lowest clear local minimum from 390 to 750 nm, and its place is only rough.", "The lowest plasmon is taken as the first energy at which ε₁ rises through zero with an ε₂ under 2, or under 5 if that zero is sharp. The strongest peak of energy loss can lie far higher. Over 8 eV ε₁ often grazes zero, so the plasmon can be many eV wide, and another zero could have counted. Its energy hasn't been tested against measurement."], "values": {"unscreened_plasma_energy_of_free_electrons_eV": 4.38, "least_unscreened_plasma_energy_over_polarisations_eV": 3.62, "polarisation_of_plasmon_and_onset": "along a", "lowest_plasmon_eV": 14.5, "interband_onset_eV": null, "reflectance_percent": {"450 nm": 46, "550 nm": 41, "633 nm": 40, "650 nm": 40}, "permittivity_at_633_nm": {"ε1": 2.2, "ε2": 11}, "dip_in_reflectance": {"wavelength_nm": 580, "reflectance_percent": 40}, "interband_ε2": {"0.5 eV": 29, "0.75 eV": 24, "1 eV": 20, "1.25 eV": 17, "1.5 eV": 14, "2 eV": 11, "3 eV": 12, "5 eV": 6.0}, "colour_CIELAB": {"L*": 70, "a*": 1, "b*": -5, "C*": 5}, "sunlight_absorbed_by_an_opaque_piece_percent": 49, "daylight_through_a_10_nm_film_percent": 36, "width_of_hyperbolic_range_eV": 0.0, "absorption_of_a_small_sphere_in_water_um2_per_um3": {"400 to 700 nm": 18, "700 to 1350 nm": 9.1}, "mean_interband_ε2_from_800_to_2500_nm": 20}, "structure": {"cell": {"a": 3.246, "b": 4.443, "c": 9.736}, "sites": [["Sc", "2a", 0, 0, 0], ["Hf", "4i", 0, 0, 0.3205], ["N", "4j", 0.5, 0, 0.1667]], "relaxed_in": "r²SCAN", "starting_structure": "a calculated one from the Alexandria database"}, "ground_state": {"method": "r²SCAN", "program": "dft", "energy_above_hull_meV_per_atom": 128, "magnetic_order": "none"}, "notes_on_the_results": {"notes": ["The free electrons' plasma energy is 4.38 eV (5.1 along a, 3.6 along b and 4.3 along c). The plasmon is given for light polarised along a, where the crystal conducts best. That polarisation's ε₁ first rises through zero at 1.80 eV, but with an ε₂ of 14 that is too damped to count as a plasmon. The lowest zero that is sharp, or has little loss, is the plasmon at 14.50 eV.", "Up to 8 eV, the mean ε₂ of the transitions between bands has a local peak of 7.2 at 6.2 eV. For light polarised along a, the ε₂ of the transitions between bands is already over 1 at 0.3 eV, the lowest energy that is looked at, so no onset is given. A clear window, in which it stays under 1 just above the plasmon, is looked for only where the plasmon lies under 5 eV.", "At 633 nm, by axis, ε is −0.25 + 14i along a, 4.0 + 10i along b and 3.0 + 8.6i along c. Depending on the polarisation, it reflects 48% along a, 38% along b and 34% along c, a contrast of 14 points.", "Between 0.5 and 5 eV, a small sphere of it in water absorbs with its most prominent peak at 4.20 eV, where its cross-section for each volume is 53 μm² per μm³ and ε is −0.20 + 5.2i for the polarisation that absorbs most. The sphere's plasmon needs ε₁ near −3.5 and a small ε₂.", "From 2.49 eV to 4.23 eV, ε₁ is negative for one polarisation and positive for another, and that is the widest of several such stretches. But to count as hyperbolic it has to be larger in size than ε₂ in both, and no such range is 0.05 eV wide. Within that stretch it comes nearest at 2.84 eV, where ε is −4.3 + 11i along a, 6.8 + 17i along b and 1.3 + 11i along c."]}, "run_times": {"this_property": ["r²SCAN single point with independent-particle optics (5 atoms, 960 k-points, 38 empty bands): 19 min on 4 vCPUs (AMD EPYC)."]}}